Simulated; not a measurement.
{"formula": "Pd5In3", "space_group": "Pbam", "property": "orbital make-up of the electronic states", "method": {"name": "r²SCAN, with Löwdin's projections of the states", "program": "our DFT code", "known_error": "In our tests on 61 crystals, our DFT code and VASP agreed within 0.05 eV on a centre and 1 point on a share nine times in ten, but another choice of orbitals often changes a share by 10 to 60% of itself, and typically moves a centre by 0.1 eV, or by 0.3 for an early metal's d and 0.7 for a metal's p."}, "notes": ["Our DFT code projects the states on free atoms' orbitals, made orthogonal by Löwdin's method, and our own script averages over energy, so counts and shares are approximate.", "A shell's centre is the mean energy of the middle 80% of its filled states, over all its element's atoms, and its marks are the means around their 10% and 90% points. Its count includes its share of the bonds, so a formally empty shell has one too.", "Energies are from the Fermi level, and states are counted down to −12 eV, or −17 for In 5s and In 5p. A shell may have gaps between its marks, so its centre is a mean and needn't be a level. Weight in a distant band can pull a mark far out, and the centre too.", "Densities of states are of both spins, and are converged to about 5%, except beside narrow peaks and in dips. Those at the Fermi level are averaged over about 0.1 eV, so beside a steep edge they take in its tail.", "The rest of the states lies in shells that aren't named, such as most elements' outer s, or in no orbital, as between the atoms. Most metals' empty p shells aren't projected on, so their neighbours' counts and shares take in part of that weight.", "These states are calculated without spin–orbit coupling, which would split In 5p."], "values": {"filled_shells": {"Pd 4d": {"electrons_per_atom": 9.4, "centre_eV": -3.1, "lower_mark_eV": -4.7, "upper_mark_eV": -1.6}, "In 5s": {"electrons_per_atom": 1.1, "centre_eV": -6.42, "lower_mark_eV": -8.7, "upper_mark_eV": -1.6}, "In 5p": {"electrons_per_atom": 2.0, "centre_eV": -3.87, "lower_mark_eV": -7.2, "upper_mark_eV": -0.8}}, "states_at_the_fermi_level_per_eV_per_atom": 0.41, "mean_states_per_eV_per_atom_in_ranges_from_the_fermi_level": {"−1.5 to 0 eV": 0.43, "−0.3 to 0 eV": 0.3, "0 to 0.3 eV": 0.42, "0 to 1.5 eV": 0.33}, "shares_at_the_fermi_level_percent": {"Pd 4d": 48, "In 5p": 37, "In 5s": 5, "the rest": 10}, "states_at_the_fermi_level_per_eV_per_atom_of_its_element": {"Pd 4d": 0.31, "In 5s": 0.053, "In 5p": 0.4}}, "structure": {"cell": {"a": 5.656, "b": 11.137, "c": 4.246}, "sites": [["Pd", "2a", 0, 0, 0], ["Pd", "4g", 0.0683, 0.256, 0], ["Pd", "4h", 0.1981, 0.6095, 0.5], ["In", "2c", 0, 0.5, 0], ["In", "4h", 0.1779, 0.8574, 0.5]], "relaxed_in": "r²SCAN", "starting_structure": "a calculated one from the Materials Project"}, "ground_state": {"method": "r²SCAN", "program": "our DFT code", "energy_above_hull_meV_per_atom": 0, "magnetic_order": "none"}, "notes_on_the_results": {"notes": ["Within 1.5 eV of the Fermi level the density of states, per eV and atom and averaged over about 0.1 eV, is highest (1.03) at the lower end of that range. Within 1.5 eV of the Fermi level it is lowest (0.20) at −0.35 eV."]}, "run_times": {"this_property": ["Our DFT code, r²SCAN single point with density of states (16 atoms, 252 k-points, 1,152-point k-mesh for the density of states): 87 s on 16 vCPUs (Intel Xeon)."]}}